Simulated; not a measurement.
{"formula": "Cu3Ni2RhO6", "space_group": "C2/m", "property": "band gap", "method": {"name": "HSE06, without phonons or spin–orbit coupling", "program": "dft", "known_error": "In our tests HSE06 and r²SCAN disagreed on which magnets are half-metals, as on Co₂MnSi and Co₂FeSi, and we have no test of one spin's gap against measurement."}, "notes": ["HSE06 exaggerates a metal's splitting of the spins, and can make a half-metal of one that really has no such gap, or no moments.", "The calculation keeps the crystal's symmetry, so it could miss a gap that needs orbitals or charges to order, or atoms to pair.", "Spin–orbit coupling, which is left out, can open a gap in a partly filled 4d or 5d shell.", "An atomic sphere holds only a third to three quarters of a 4d or 5d ion's spin.", "The remaining notes are on the crystal's structure and ground state.", "r²SCAN binds monovalent Cu in oxides too weakly against divalent Cu and the metal, by about 0.1 eV for each Cu atom in our test against measurement. So it makes Cu₂O unstable against CuO and Cu, though the real one is stable.", "r²SCAN+U can choose the wrong magnetic order, or give one to a crystal that really has none."], "caution": "The crystal's structure or ground state is in some doubt; see the notes after the results.", "structure": {"cell": {"a": 5.197, "b": 9.024, "c": 5.931, "beta": 107.17}, "sites": [["Cu", "2a", 0, 0, 0], ["Cu", "4g", 0, 0.3428, 0], ["Ni", "4h", 0, 0.1668, 0.5], ["Rh", "2d", 0, 0.5, 0.5], ["O", "4i", 0.1089, 0, 0.3175], ["O", "8j", 0.1034, 0.3356, 0.3177]], "relaxed_in": "r²SCAN+U (U = 2.4 eV on Ni)", "starting_structure": "a guess, made by putting other elements into another crystal's structure, and relaxing or resizing it with learned potentials"}, "values": {"band_gap_eV": 0.0, "gap_of_one_spin_eV": 3.47, "sizes_of_the_largest_moments_within_atomic_spheres_μB": {"Ni": 1.64, "Rh": 0.53, "Cu": 0.3}}, "ground_state": {"method": "r²SCAN+U", "program": "dft", "energy_above_hull_meV_per_atom": 42, "band_gap_eV": 0.0, "magnetic_order": "ferrimagnetic"}, "notes_on_the_results": {"notes": ["It is a half-metal in HSE06: the minority spin has a gap of 3.47 eV, with the Fermi level about 1.0 eV above the gap's lower edge.", "In r²SCAN+U it is a half-metal too.", "The remaining notes are on the crystal's structure and ground state.", "The crystal comes out as a metal with its U, which suits insulators: a U favours moments, and an order of charges or orbitals that would open a gap can be missed.", "The ground state leaves out spin–orbit coupling, which is strong on Rh, and can change or remove the moments, and with them the order and any gap."]}, "run_times": {"this_property": ["HSE06 single point with band energies, 2 runs (12 atoms, 108 k-points, bands at 16 k-points, spin-polarised): 57 s to 2.4 min each on 16 vCPUs (AMD EPYC).", "PBEsol+U single point, 2 runs (12 atoms, 3×3×3 k-mesh, spin-polarised): 6 s each on 4 vCPUs (AMD EPYC).", "PBEsol+U search for the lowest filling of the orbitals (12 atoms, 3×3×3 k-mesh, spin-polarised, light settings): 15 s on 4 vCPUs (AMD EPYC).", "Together these used 55 vCPU-minutes."]}}